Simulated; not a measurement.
{"material": "InAs₀.₀₆₂₅P₀.₉₃₇₅/Cd₀.₈₇₅Mg₀.₁₂₅S₀.₈₁₂₅Te₀.₁₈₇₅ on MgSe(110)", "family": "junctions between semiconductors of different families", "design": {"substrate": "MgSe", "face": "110", "first": "InAs0.0625P0.9375", "second": "Cd0.875Mg0.125S0.8125Te0.1875"}, "junction": "InAs₀.₀₆₂₅P₀.₉₃₇₅/Cd₀.₈₇₅Mg₀.₁₂₅S₀.₈₁₂₅Te₀.₁₈₇₅ on MgSe(110)", "substrate": "MgSe", "face": "110", "method": "VASP. Each layer is strained to the substrate's lattice and relaxed in r²SCAN+rVV10. Its band edges are HSE06's, plus the shift that spin–orbit coupling gives the valence edge in r²SCAN. A superlattice of the two, relaxed in r²SCAN, lines them up. An alloy's conduction edge is the centre of its lowest unfolded valley. Its valence edge comes from the centre of its cell's three top levels, split again by the standard three-band formula, with its parents' calculated splitting under this strain and the cell's own strength of spin–orbit coupling.", "check_against_measurements": {"summary": "Against 14 measured junctions between families, the barrier for holes missed by 0.38 eV on average and by up to 0.75. Ten have germanium or its tin alloy as one side, six of them from one laboratory, and all ten steps came out too large in size. Only two join a III–V to a II–VI, and both came out about 0.2 eV too small. The other two, with silicon and copper chloride, came out 0.6 eV too small, and silicon-rich layers were left out of these rules after that was seen. Ten were measured on (001), where the offset depends on the interface's make-up, and all were calculated on (110). Barriers for electrons missed by 0.34 on average, their changes were no better than predicting none, and the gaps weren't scored.", "properties": {"barrier for holes": {"bar": "missed, with values 0.38 eV off on average against a bar of 0.34, though its error in a change is 0.17 where predicting no change has 0.49", "least_change_taken_as_resolved": "0.65 eV"}}, "failed": {"barrier for electrons": "an error in a change of 0.34 eV, against a bar of 0.17 and 0.33 for predicting no change"}}, "limits": "The atoms are at rest and the interfaces abrupt. Each layer is taken as coherent and uniform, whether or not it could be grown so. This method's gaps are mostly too small, by up to about 0.3 eV in cubic III–V compounds, 0.5 in cubic II–VI ones and 0.9 in ZnO, so it can close a narrow gap that is really open. Real interfaces between families mix and dope each other, which is left out. Against the centre of the top levels in cells of 256 atoms, in r²SCAN without spin–orbit coupling, an alloy's valence edge was mostly within 0.04 eV, but up to 0.12 too low in alloys of very unlike anions, whose highest, partly localised level lay up to 0.18 above it. The small cell also mixes the valleys, so the conduction edge can lie 0.3 eV above the cell's lowest level, and is then uncertain by about 0.1.", "definition": "A barrier is the step in energy that a carrier meets in passing from the first layer into the second, as the mean of the superlattice's two interfaces. For electrons it is the second layer's conduction edge less the first's, and for holes the first layer's valence edge less the second's.", "barriers_eV": {"HSE06": {"electrons": -0.016, "holes": 0.679}, "HSE06 with spin–orbit coupling": {"electrons": -0.016, "holes": 0.581}}, "alignment_as_calculated": "of type II, with electrons in the second layer and holes in the first, whose edges lie 1.21 eV apart, though its smaller barrier is near enough to zero for the method's error to change the type", "first_layer": {"material": "InAs0.0625P0.9375", "cell": "one special quasirandom structure of 32 atoms", "unstrained_a_by_Vegards_law_A": 5.898, "mean_strain_in_plane_percent": 0.61, "strain_along_growth_axis_percent": -0.45, "mean_tensile_stress_in_plane_GPa": 0.8, "mean_bond_lengths_A": {"In–As": 2.616, "In–P": 2.557}, "band_gap_eV": {"HSE06": 1.246, "HSE06 with spin–orbit coupling": 1.226}, "HSE06_valleys_above_conduction_edge_eV": {"Γ": [0.0], "L": [0.81, 0.81, 0.9, 0.9], "X": [1.07, 1.07, 1.09], "Δ": [1.13, 1.13, 1.16]}, "splitting_of_top_two_valence_bands_from_its_parents_under_this_strain_eV": 0.048, "small_cells_own_highest_level_above_the_valence_edge_eV": 0.002, "structure_before_relaxing": {"cell_A": [[8.392, 0.0, 0.0], [0.0, 11.868, 0.0], [0.0, 0.0, 8.311]], "symbols": ["In", "As", "In", "P", "In", "P", "In", "P", "In", "P", "In", "P", "In", "P", "In", "P", "In", "P", "In", "P", "In", "P", "In", "P", "In", "P", "In", "P", "In", "P", "In", "P"], "positions_A": [[0.0, 0.0, 1.039], [0.0, 1.484, 3.116], [2.098, 2.967, 3.116], [2.098, 4.45, 1.039], [0.0, 0.0, 5.194], [0.0, 1.484, 7.272], [2.098, 2.967, 7.272], [2.098, 4.45, 5.194], [0.0, 5.934, 1.039], [0.0, 7.418, 3.116], [2.098, 8.901, 3.116], [2.098, 10.384, 1.039], [0.0, 5.934, 5.194], [0.0, 7.418, 7.272], [2.098, 8.901, 7.272], [2.098, 10.384, 5.194], [4.196, 0.0, 1.039], [4.196, 1.484, 3.116], [6.294, 2.967, 3.116], [6.294, 4.45, 1.039], [4.196, 0.0, 5.194], [4.196, 1.484, 7.272], [6.294, 2.967, 7.272], [6.294, 4.45, 5.194], [4.196, 5.934, 1.039], [4.196, 7.418, 3.116], [6.294, 8.901, 3.116], [6.294, 10.384, 1.039], [4.196, 5.934, 5.194], [4.196, 7.418, 7.272], [6.294, 8.901, 7.272], [6.294, 10.384, 5.194]]}, "structure_after_relaxing": {"cell_A": [[8.392, 0.0, 0.0], [0.0, 11.868, 0.0], [0.0, 0.0, 8.304]], "symbols": ["In", "As", "In", "P", "In", "P", "In", "P", "In", "P", "In", "P", "In", "P", "In", "P", "In", "P", "In", "P", "In", "P", "In", "P", "In", "P", "In", "P", "In", "P", "In", "P"], "positions_A": [[-0.0, -0.042, 0.997], [-0.0, 1.489, 3.114], [2.14, 2.999, 3.114], [2.104, 4.467, 1.029], [0.0, -0.042, 5.231], [-0.0, 1.49, 7.266], [2.1, 2.962, 7.266], [2.104, 4.467, 5.199], [0.0, 5.931, 1.038], [0.0, 7.422, 3.114], [2.098, 8.895, 3.114], [2.107, 10.377, 1.032], [0.0, 5.931, 5.19], [0.0, 7.422, 7.266], [2.104, 8.885, 7.266], [2.107, 10.377, 5.196], [4.196, -0.004, 1.036], [4.196, 1.485, 3.114], [6.252, 2.999, 3.114], [6.288, 4.467, 1.029], [4.196, -0.004, 5.192], [4.196, 1.488, 7.266], [6.292, 2.962, 7.266], [6.288, 4.467, 5.199], [4.196, 5.94, 1.032], [4.196, 7.422, 3.114], [6.294, 8.895, 3.114], [6.285, 10.377, 1.032], [4.196, 5.94, 5.196], [4.196, 7.422, 7.266], [6.288, 8.885, 7.266], [6.285, 10.377, 5.196]]}}, "second_layer": {"material": "Cd0.875Mg0.125S0.8125Te0.1875", "cell": "one special quasirandom structure of 32 atoms", "unstrained_a_by_Vegards_law_A": 5.964, "mean_strain_in_plane_percent": -0.5, "strain_along_growth_axis_percent": 0.4, "mean_tensile_stress_in_plane_GPa": -0.3, "mean_bond_lengths_A": {"Cd–S": 2.55, "Cd–Te": 2.769, "Mg–S": 2.461, "Mg–Te": 2.734}, "band_gap_eV": {"HSE06": 1.909, "HSE06 with spin–orbit coupling": 1.791}, "HSE06_valleys_above_conduction_edge_eV": {"Γ": [0.0], "L": [1.73, 1.79, 1.74, 1.71], "X": [2.04, 2.06, 1.97], "Δ": [2.16, 2.17, 2.1]}, "splitting_of_top_two_valence_bands_from_its_parents_under_this_strain_eV": 0.028, "small_cells_own_highest_level_above_the_valence_edge_eV": 0.061, "structure_before_relaxing": {"cell_A": [[8.392, 0.0, 0.0], [0.0, 11.868, 0.0], [0.0, 0.0, 8.46]], "symbols": ["Cd", "S", "Cd", "S", "Cd", "Te", "Cd", "S", "Cd", "S", "Cd", "S", "Cd", "Te", "Cd", "S", "Cd", "S", "Cd", "S", "Mg", "S", "Mg", "Te", "Cd", "S", "Cd", "S", "Cd", "S", "Cd", "S"], "positions_A": [[0.0, 0.0, 1.057], [0.0, 1.484, 3.172], [2.098, 2.967, 3.172], [2.098, 4.45, 1.057], [0.0, 0.0, 5.287], [0.0, 1.484, 7.402], [2.098, 2.967, 7.402], [2.098, 4.45, 5.287], [0.0, 5.934, 1.057], [0.0, 7.418, 3.172], [2.098, 8.901, 3.172], [2.098, 10.384, 1.057], [0.0, 5.934, 5.287], [0.0, 7.418, 7.402], [2.098, 8.901, 7.402], [2.098, 10.384, 5.287], [4.196, 0.0, 1.057], [4.196, 1.484, 3.172], [6.294, 2.967, 3.172], [6.294, 4.45, 1.057], [4.196, 0.0, 5.287], [4.196, 1.484, 7.402], [6.294, 2.967, 7.402], [6.294, 4.45, 5.287], [4.196, 5.934, 1.057], [4.196, 7.418, 3.172], [6.294, 8.901, 3.172], [6.294, 10.384, 1.057], [4.196, 5.934, 5.287], [4.196, 7.418, 7.402], [6.294, 8.901, 7.402], [6.294, 10.384, 5.287]]}, "structure_after_relaxing": {"cell_A": [[8.392, 0.0, 0.0], [0.0, 11.868, 0.0], [0.0, 0.0, 8.468]], "symbols": ["Cd", "S", "Cd", "S", "Cd", "Te", "Cd", "S", "Cd", "S", "Cd", "S", "Cd", "Te", "Cd", "S", "Cd", "S", "Cd", "S", "Mg", "S", "Mg", "Te", "Cd", "S", "Cd", "S", "Cd", "S", "Cd", "S"], "positions_A": [[0.01, -0.169, 1.176], [0.04, 1.429, 3.15], [2.136, 2.908, 3.173], [2.158, 4.422, 1.108], [-0.001, -0.128, 5.166], [-0.029, 1.479, 7.427], [2.236, 3.08, 7.395], [2.176, 4.432, 5.229], [-0.006, 5.781, 1.183], [0.018, 7.466, 3.124], [2.118, 8.921, 3.176], [2.164, 10.389, 1.111], [0.15, 5.934, 5.136], [0.022, 7.47, 7.435], [2.24, 9.116, 7.396], [2.214, 10.453, 5.23], [4.188, 0.035, 1.068], [4.17, 1.379, 3.215], [6.277, 2.782, 3.061], [6.221, 4.406, 1.089], [4.215, 0.038, 5.275], [4.201, 1.414, 7.371], [6.07, 2.952, 7.62], [6.252, 4.399, 5.306], [4.186, 5.981, 1.073], [4.176, 7.451, 3.144], [6.272, 8.879, 3.186], [6.233, 10.376, 1.112], [4.086, 6.117, 5.289], [4.172, 7.465, 7.446], [6.149, 9.067, 7.388], [6.191, 10.429, 5.227]]}}, "superlattice_before_relaxing": {"cell_A": [[8.392, 0.0, 0.0], [0.0, 11.868, 0.0], [0.0, 0.0, 33.543]], "symbols": ["In", "As", "In", "P", "In", "P", "In", "P", "In", "P", "In", "P", "In", "P", "In", "P", "In", "P", "In", "P", "In", "P", "In", "P", "In", "P", "In", "P", "In", "P", "In", "P", "In", "As", "In", "P", "In", "P", "In", "P", "In", "P", "In", "P", "In", "P", "In", "P", "In", "P", "In", "P", "In", "P", "In", "P", "In", "P", "In", "P", "In", "P", "In", "P", "Cd", "S", "Cd", "S", "Cd", "Te", "Cd", "S", "Cd", "S", "Cd", "S", "Cd", "Te", "Cd", "S", "Cd", "S", "Cd", "S", "Mg", "S", "Mg", "Te", "Cd", "S", "Cd", "S", "Cd", "S", "Cd", "S", "Cd", "S", "Cd", "S", "Cd", "Te", "Cd", "S", "Cd", "S", "Cd", "S", "Cd", "Te", "Cd", "S", "Cd", "S", "Cd", "S", "Mg", "S", "Mg", "Te", "Cd", "S", "Cd", "S", "Cd", "S", "Cd", "S"], "positions_A": [[8.392, 11.826, 0.997], [8.392, 1.489, 3.114], [2.14, 2.999, 3.114], [2.104, 4.467, 1.029], [8.392, 11.826, 5.231], [8.392, 1.49, 7.266], [2.1, 2.962, 7.266], [2.104, 4.467, 5.199], [8.392, 5.931, 1.038], [8.392, 7.422, 3.114], [2.098, 8.895, 3.114], [2.107, 10.377, 1.032], [8.392, 5.931, 5.19], [8.392, 7.422, 7.266], [2.104, 8.885, 7.266], [2.107, 10.377, 5.196], [4.196, 11.864, 1.036], [4.196, 1.485, 3.114], [6.252, 2.999, 3.114], [6.288, 4.467, 1.029], [4.196, 11.864, 5.192], [4.196, 1.488, 7.266], [6.292, 2.962, 7.266], [6.288, 4.467, 5.199], [4.196, 5.94, 1.032], [4.196, 7.422, 3.114], [6.294, 8.895, 3.114], [6.285, 10.377, 1.032], [4.196, 5.94, 5.196], [4.196, 7.422, 7.266], [6.288, 8.885, 7.266], [6.285, 10.377, 5.196], [8.392, 11.826, 9.3], [8.392, 1.489, 11.418], [2.14, 2.999, 11.418], [2.104, 4.467, 9.333], [8.392, 11.826, 13.535], [8.392, 1.49, 15.569], [2.1, 2.962, 15.569], [2.104, 4.467, 13.503], [8.392, 5.931, 9.342], [8.392, 7.422, 11.418], [2.098, 8.895, 11.418], [2.107, 10.377, 9.335], [8.392, 5.931, 13.493], [8.392, 7.422, 15.569], [2.104, 8.885, 15.569], [2.107, 10.377, 13.5], [4.196, 11.864, 9.339], [4.196, 1.485, 11.418], [6.252, 2.999, 11.418], [6.288, 4.467, 9.333], [4.196, 11.864, 13.496], [4.196, 1.488, 15.569], [6.292, 2.962, 15.569], [6.288, 4.467, 13.503], [4.196, 5.94, 9.336], [4.196, 7.422, 11.418], [6.294, 8.895, 11.418], [6.285, 10.377, 9.335], [4.196, 5.94, 13.499], [4.196, 7.422, 15.569], [6.288, 8.885, 15.569], [6.285, 10.377, 13.5], [0.01, 11.699, 17.783], [0.04, 1.429, 19.757], [2.136, 2.908, 19.78], [2.158, 4.422, 17.715], [8.391, 11.74, 21.773], [8.363, 1.479, 24.034], [2.236, 3.08, 24.003], [2.176, 4.432, 21.836], [8.386, 5.781, 17.79], [0.018, 7.466, 19.731], [2.118, 8.921, 19.784], [2.164, 10.389, 17.719], [0.15, 5.934, 21.743], [0.022, 7.47, 24.042], [2.24, 9.116, 24.003], [2.214, 10.453, 21.837], [4.188, 0.035, 17.675], [4.17, 1.379, 19.823], [6.277, 2.782, 19.669], [6.221, 4.406, 17.696], [4.215, 0.038, 21.883], [4.201, 1.414, 23.979], [6.07, 2.952, 24.227], [6.252, 4.399, 21.914], [4.186, 5.981, 17.681], [4.176, 7.451, 19.752], [6.272, 8.879, 19.793], [6.233, 10.376, 17.719], [4.086, 6.117, 21.897], [4.172, 7.465, 24.053], [6.149, 9.067, 23.996], [6.191, 10.429, 21.834], [0.01, 11.699, 26.251], [0.04, 1.429, 28.225], [2.136, 2.908, 28.248], [2.158, 4.422, 26.183], [8.391, 11.74, 30.241], [8.363, 1.479, 32.502], [2.236, 3.08, 32.47], [2.176, 4.432, 30.304], [8.386, 5.781, 26.258], [0.018, 7.466, 28.199], [2.118, 8.921, 28.252], [2.164, 10.389, 26.187], [0.15, 5.934, 30.211], [0.022, 7.47, 32.51], [2.24, 9.116, 32.471], [2.214, 10.453, 30.305], [4.188, 0.035, 26.143], [4.17, 1.379, 28.291], [6.277, 2.782, 28.137], [6.221, 4.406, 26.164], [4.215, 0.038, 30.351], [4.201, 1.414, 32.447], [6.07, 2.952, 32.695], [6.252, 4.399, 30.382], [4.186, 5.981, 26.149], [4.176, 7.451, 28.22], [6.272, 8.879, 28.261], [6.233, 10.376, 26.187], [4.086, 6.117, 30.364], [4.172, 7.465, 32.521], [6.149, 9.067, 32.464], [6.191, 10.429, 30.302]]}, "superlattice_after_relaxing": {"cell_A": [[8.392, 0.0, 0.0], [0.0, 11.868, 0.0], [0.0, 0.0, 33.543]], "symbols": ["In", "As", "In", "P", "In", "P", "In", "P", "In", "P", "In", "P", "In", "P", "In", "P", "In", "P", "In", "P", "In", "P", "In", "P", "In", "P", "In", "P", "In", "P", "In", "P", "In", "As", "In", "P", "In", "P", "In", "P", "In", "P", "In", "P", "In", "P", "In", "P", "In", "P", "In", "P", "In", "P", "In", "P", "In", "P", "In", "P", "In", "P", "In", "P", "Cd", "S", "Cd", "S", "Cd", "Te", "Cd", "S", "Cd", "S", "Cd", "S", "Cd", "Te", "Cd", "S", "Cd", "S", "Cd", "S", "Mg", "S", "Mg", "Te", "Cd", "S", "Cd", "S", "Cd", "S", "Cd", "S", "Cd", "S", "Cd", "S", "Cd", "Te", "Cd", "S", "Cd", "S", "Cd", "S", "Cd", "Te", "Cd", "S", "Cd", "S", "Cd", "S", "Mg", "S", "Mg", "Te", "Cd", "S", "Cd", "S", "Cd", "S", "Cd", "S"], "positions_A": [[8.399, 11.764, 1.187], [8.389, 1.602, 3.159], [2.15, 3.101, 3.131], [2.156, 4.536, 1.029], [8.396, 11.931, 5.275], [8.395, 1.579, 7.319], [2.102, 3.049, 7.307], [2.1, 4.554, 5.237], [8.383, 5.86, 1.175], [8.391, 7.493, 3.145], [2.107, 8.96, 3.154], [2.155, 10.447, 1.097], [8.397, 6.032, 5.244], [8.395, 7.518, 7.317], [2.106, 8.979, 7.312], [2.1, 10.46, 5.234], [4.198, 11.93, 1.164], [4.207, 1.605, 3.173], [6.25, 3.128, 3.161], [6.244, 4.497, 1.028], [4.198, 11.936, 5.228], [4.197, 1.571, 7.299], [6.293, 3.044, 7.317], [6.298, 4.562, 5.263], [4.214, 6.02, 1.11], [4.204, 7.51, 3.166], [6.292, 8.976, 3.141], [6.247, 10.438, 1.06], [4.197, 6.015, 5.244], [4.197, 7.514, 7.305], [6.29, 8.978, 7.308], [6.298, 10.463, 5.23], [8.393, 11.911, 9.349], [8.393, 1.573, 11.464], [2.142, 3.085, 11.47], [2.108, 4.554, 9.38], [8.392, 11.915, 13.586], [8.386, 1.554, 15.624], [2.099, 2.972, 15.557], [2.105, 4.56, 13.559], [8.394, 6.015, 9.383], [8.393, 7.512, 11.452], [2.099, 8.984, 11.464], [2.11, 10.467, 9.384], [8.392, 6.024, 13.527], [8.388, 7.459, 15.621], [2.103, 8.872, 15.548], [2.107, 10.46, 13.556], [4.197, 11.953, 9.38], [4.196, 1.567, 11.462], [6.251, 3.081, 11.459], [6.286, 4.555, 9.379], [4.194, 11.952, 13.55], [4.197, 1.542, 15.635], [6.289, 2.978, 15.518], [6.285, 4.566, 13.534], [4.196, 6.032, 9.378], [4.195, 7.511, 11.462], [6.293, 8.983, 11.469], [6.284, 10.466, 9.384], [4.195, 6.039, 13.554], [4.198, 7.45, 15.66], [6.287, 8.885, 15.566], [6.284, 10.462, 13.563], [0.0, 11.815, 17.563], [0.036, 1.326, 19.704], [2.126, 2.804, 19.765], [2.09, 4.357, 17.711], [8.38, 11.651, 21.721], [8.36, 1.393, 23.981], [2.232, 2.993, 23.96], [2.178, 4.348, 21.798], [8.391, 5.899, 17.61], [0.02, 7.406, 19.7], [2.111, 8.866, 19.751], [2.093, 10.312, 17.641], [0.142, 5.836, 21.68], [0.016, 7.376, 23.981], [2.233, 9.023, 23.959], [2.213, 10.382, 21.806], [4.19, -0.051, 17.607], [4.162, 1.268, 19.797], [6.272, 2.674, 19.598], [6.295, 4.359, 17.659], [4.203, -0.031, 21.865], [4.202, 1.335, 23.951], [6.072, 2.866, 24.16], [6.243, 4.303, 21.84], [4.187, 5.879, 17.652], [4.165, 7.377, 19.738], [6.27, 8.8, 19.781], [6.295, 10.303, 17.683], [4.088, 6.038, 21.877], [4.172, 7.381, 24.03], [6.151, 8.982, 23.955], [6.173, 10.358, 21.806], [0.013, 11.618, 26.197], [0.038, 1.338, 28.179], [2.136, 2.813, 28.188], [2.154, 4.338, 26.135], [8.392, 11.624, 30.177], [8.387, 1.434, 32.409], [2.254, 3.095, 32.492], [2.183, 4.331, 30.245], [8.382, 5.698, 26.202], [0.016, 7.37, 28.157], [2.121, 8.825, 28.201], [2.163, 10.3, 26.141], [0.156, 5.819, 30.158], [0.021, 7.456, 32.406], [2.254, 9.125, 32.504], [2.219, 10.356, 30.255], [4.191, -0.054, 26.108], [4.171, 1.288, 28.26], [6.276, 2.692, 28.073], [6.222, 4.311, 26.1], [4.2, -0.05, 30.315], [4.186, 1.328, 32.443], [6.065, 2.873, 32.659], [6.251, 4.297, 30.332], [4.188, 5.888, 26.115], [4.18, 7.355, 28.191], [6.272, 8.79, 28.212], [6.238, 10.29, 26.143], [4.087, 6.019, 30.335], [4.173, 7.41, 32.485], [6.135, 9.08, 32.471], [6.177, 10.35, 30.242]]}, "run_times": ["r²SCAN+rVV10 relaxation of a strained layer in VASP, 2 runs (32 atoms): 893 to 3,119 s each on 16 vCPUs (AMD EPYC).", "r²SCAN and HSE06 levels of a strained layer in VASP, 2 runs (32 atoms): 1,420 to 2,105 s each on 16 vCPUs (AMD EPYC, Intel Xeon).", "r²SCAN levels of a strained layer, without and with spin–orbit coupling, in VASP, 2 runs (32 atoms): 835 to 889 s each on 16 vCPUs (AMD EPYC).", "r²SCAN relaxation of the superlattice in VASP (128 atoms): 3,500 s on 60 vCPUs (Intel Xeon)."]}